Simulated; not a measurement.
{"material": "Y on InP(001)", "family": "semiconductors under one contact", "design": {"semiconductor": "InP", "face": "(001)", "contact": "Y"}, "name": "Y on InP(001)", "semiconductor": "InP", "semiconductor_face": "(001)", "contact": "Y", "contact_structure": "hcp", "contact_space_group": "P6_3/mmc", "spin": "none, so any magnetic order is left out", "terminating_element": null, "segregated_element": null, "method": "Periodic cells of alternating semiconductor and contact, each with two interfaces and its own orientation of the contact, which takes the strain. The learned potential PET-MAD chose each cell's endings and arrangement. Our DFT code then relaxed all but the semiconductor's middle in r²SCAN (PAW, 480 eV). A barrier joins r²SCAN's Fermi level to the bulk's HSE06 band edges through the electrostatic potential in that middle, with spin–orbit coupling in the valence edge. It and the interface energy are means of the cell's two interfaces. The interface energy is against the bulk semiconductor and the strained contact, whose strain energy is the learned potential's, at the chemical potentials given, which are in the middle of any range that is left free, and against the pure element for any added atoms. That with no reservoir has each cell at the potentials that favour it least, of those that the two crystals allow. A relaxation has settled once its forces are under 0.12 eV/Å and the next step promises under 0.03 eV, or once they are under 0.35 eV/Å and two steps have gained under 0.03 eV.", "check_against_measurements": {"summary": "The calculated electron barriers were compared with 84 published values, for cleanly laid metals and a few silicides on 16 semiconductors, and their difference between two semiconductors under one contact was 0.42 eV off (root mean square), or 0.38 eV without two partly finished cases. Diamond, SiC, GaN and ZnO were then set aside, as their barriers had been 0.6 to 1.2 eV off in separate checks of changing the contact, and on the other eleven it was 0.30 eV off, against 0.58 eV for predicting none, with barriers that were 0.16 eV too low on average, and nearly 0.4 eV on ZnS, ZnTe and CdTe. The difference between two contacts on one III–V crystal was worse than predicting none, and so was that between two nitrides or other such compounds on Si or Ge. On Ge, counting a later comparison, six of the seven contacts that were calculated under 0.35 eV measure 0.49 to 0.60. The ordered alloys, InAs, GaSb, AlSb, AlP, BP, BAs, BeTe, CdSe, the polar faces of CdS, compound contacts on any of these but Si and Ge, hole barriers, interface energies and the effect of changing the face are unchecked.", "properties": {"electron barrier": {"bar": "missed, with an error in a change of 0.42 eV, against a bar of 0.40 and 1.50 for predicting no change, once two partly finished cases are counted", "least_change_taken_as_resolved": "0.45 eV"}}, "failed": {"a barrier's change between two contacts on one III–V crystal": "an error in a change of 0.22 eV, against a bar of 0.40 and 0.17 for predicting no change", "a barrier's change between two nitrides or other such compounds on Si or Ge": "an error in a change of 0.36 eV, against a bar of 0.40 and 0.26 for predicting no change"}}, "notes": ["every interface is clean and at 0 K; the search lets the outer 3 to 4 Å of each crystal mix, which for a reactive metal can take up most or all of the contact, as that may be only 11 Å thick", "the search is short and can miss the lowest arrangement, and the barriers have no image lowering or band bending", "the k-mesh is shifted to leave out the zone's centre, so states at a band's very edge aren't sampled; a negative barrier means that the Fermi level lies in the band, and its size is rough", "VASP supplied the band edges' small steps from the k-mesh to the true extrema, and the spin–orbit shift"], "caution": "Some of these results are doubtful; see the notes after them.", "electron_barrier_eV": -0.06, "hole_barrier_eV": 1.4, "hse06_band_gap_eV": 1.34, "interface_energy_J_per_m2": -4.04, "interface_energy_with_no_reservoir_J_per_m2": -3.74, "values_are": "means over the cells", "cells_without_a_result": 0, "barrier_standard_error_eV": 0.14, "barrier_standard_error_is": "from the 0.14 eV by which such a contact's cells usually scatter", "chemical_potentials_against_the_elements_eV": {"In": -0.38, "P": -0.38, "Y": 0.0}, "cells": [{"contact_face": "(10-10)", "contact_strains_percent": [6.8, 3.6], "area_angstrom2": 69.7, "formula": "In32P39Y26", "electron_barrier_eV": -0.06, "hole_barrier_eV": 1.4, "interface_energy_J_per_m2": -4.04, "depth_of_the_deepest_atom_whose_bonding_differs_from_the_bulks_angstrom": 4.5, "k_mesh": [4, 2, 1], "largest_force_eV_per_angstrom": 0.087, "relaxation_settled": true, "thickest_mixed_layer_angstrom": 7.5, "contact_atoms": 26, "contact_atoms_over_3.6_angstrom_from_the_semiconductors": 0, "structure_from_the_learned_potential": {"lattice_angstrom": [[4.174, 4.174, 0.0], [-8.349, 8.349, 0.0], [0.62, 3.349, 35.955]], "species": ["P", "P", "In", "Y", "Y", "Y", "Y", "Y", "P", "P", "P", "In", "P", "Y", "Y", "Y", "Y", "In", "In", "P", "P", "P", "In", "In", "In", "In", "P", "P", "P", "P", "In", "In", "In", "In", "P", "P", "P", "P", "In", "In", "In", "In", "P", "P", "P", "P", "In", "In", "In", "In", "P", "P", "P", "P", "In", "In", "In", "In", "P", "P", "P", "P", "In", "In", "In", "In", "P", "P", "P", "P", "Y", "In", "In", "In", "Y", "In", "P", "Y", "Y", "Y", "P", "P", "P", "P", "Y", "Y", "Y", "Y", "Y", "Y", "P", "Y", "Y", "Y", "Y", "Y", "Y"], "cartesian_positions_angstrom": [[-6.268, 5.775, -15.685], [-6.434, 10.998, -15.029], [-1.241, 5.685, -16.15], [-7.045, 8.3, -14.602], [-0.687, 3.02, -14.003], [-3.5, 7.638, -14.877], [-0.292, 6.748, -13.353], [2.336, 3.875, -12.321], [-7.498, 9.503, -12.245], [-2.29, 2.485, -11.804], [-0.251, 4.555, -11.756], [-1.204, 9.929, -13.053], [-2.624, 7.713, -12.253], [-2.832, 5.17, -11.186], [-5.042, 8.51, -11.162], [0.376, 6.172, -9.56], [-0.138, 2.27, -9.952], [-3.515, 11.119, -10.757], [-1.888, 8.775, -9.766], [2.106, 4.155, -8.982], [-1.891, 4.267, -8.724], [-6.559, 8.614, -8.898], [4.067, 3.98, -7.309], [0.149, 4.131, -7.122], [0.041, 8.545, -7.419], [-4.163, 8.347, -7.743], [-0.001, 1.958, -5.866], [0.023, 6.38, -5.928], [-4.186, 6.391, -5.96], [-4.192, 10.255, -5.934], [-2.087, 10.436, -4.428], [-6.262, 10.436, -4.428], [2.087, 6.262, -4.428], [-2.087, 6.262, -4.428], [-6.262, 8.349, -2.952], [2.087, 4.174, -2.952], [-2.087, 4.174, -2.952], [-2.087, 8.349, -2.952], [0.0, 8.349, -1.476], [-4.174, 8.349, -1.476], [4.174, 4.174, -1.476], [0.0, 4.174, -1.476], [-4.174, 6.262, 0.0], [-4.174, 10.436, 0.0], [0.0, 2.087, 0.0], [0.0, 6.262, 0.0], [2.087, 6.262, 1.476], [-2.087, 6.262, 1.476], [-2.087, 10.436, 1.476], [2.087, 2.087, 1.476], [-2.087, 4.174, 2.952], [-2.087, 8.349, 2.952], [-6.262, 8.349, 2.952], [2.087, 4.174, 2.952], [4.174, 4.174, 4.428], [0.0, 4.174, 4.428], [0.0, 8.349, 4.428], [-4.174, 8.349, 4.428], [-0.148, 2.065, 5.854], [0.024, 6.275, 5.924], [-3.992, 6.251, 5.877], [-4.184, 10.475, 6.012], [-1.836, 10.53, 7.267], [1.802, 2.034, 7.366], [2.015, 6.117, 7.481], [-1.985, 6.248, 7.486], [-1.927, 4.055, 8.876], [2.058, 4.061, 9.068], [-6.186, 8.42, 8.996], [-2.275, 8.419, 8.896], [-4.098, 10.653, 9.274], [0.003, 8.48, 9.942], [-0.041, 3.296, 10.606], [-3.543, 7.044, 11.194], [-6.303, 8.972, 11.856], [-0.556, 6.238, 11.789], [-4.071, 10.889, 11.899], [2.526, 4.644, 12.043], [-1.693, 9.473, 12.37], [-2.549, 4.085, 12.552], [-5.953, 7.632, 14.311], [2.109, 3.278, 14.718], [-4.568, 4.325, 14.815], [-1.275, 2.486, 14.155], [-3.092, 6.865, 14.404], [-4.202, 9.987, 14.553], [0.307, 5.391, 14.683], [0.385, 0.947, 15.517], [-2.172, 3.889, 16.313], [-5.697, 6.642, 16.917], [-3.538, 8.541, 16.918], [1.172, 5.11, 18.369], [-1.117, 7.249, 17.246], [-5.195, 10.573, 17.889], [-1.817, 4.21, 19.744], [-3.434, 7.727, 19.626], [-8.14, 9.472, 19.057]]}, "structure_relaxed_in_r2scan": {"lattice_angstrom": [[4.174, 4.174, 0.0], [-8.349, 8.349, 0.0], [0.611, 3.356, 36.085]], "species": ["P", "P", "In", "Y", "Y", "Y", "Y", "Y", "P", "P", "P", "In", "P", "Y", "Y", "Y", "Y", "In", "In", "P", "P", "P", "In", "In", "In", "In", "P", "P", "P", "P", "In", "In", "In", "In", "P", "P", "P", "P", "In", "In", "In", "In", "P", "P", "P", "P", "In", "In", "In", "In", "P", "P", "P", "P", "In", "In", "In", "In", "P", "P", "P", "P", "In", "In", "In", "In", "P", "P", "P", "P", "Y", "In", "In", "In", "Y", "In", "P", "Y", "Y", "Y", "P", "P", "P", "P", "Y", "Y", "Y", "Y", "Y", "Y", "P", "Y", "Y", "Y", "Y", "Y", "Y"], "cartesian_positions_angstrom": [[-5.96, 5.776, -15.418], [-6.576, 11.059, -15.096], [-1.48, 5.531, -16.054], [-6.736, 8.374, -14.505], [-0.757, 3.046, -14.008], [-3.456, 7.458, -14.66], [-0.267, 6.866, -13.364], [2.337, 3.948, -12.435], [-7.521, 9.615, -12.26], [-2.321, 2.484, -11.837], [-0.211, 4.631, -11.824], [-1.28, 10.038, -12.638], [-2.534, 7.712, -12.021], [-2.738, 5.117, -11.168], [-4.955, 8.648, -11.164], [0.384, 6.153, -9.604], [-0.141, 2.362, -9.989], [-3.516, 11.324, -10.808], [-1.894, 8.99, -9.634], [2.067, 4.183, -8.931], [-1.898, 4.274, -8.683], [-6.597, 8.709, -8.937], [4.07, 4.002, -7.316], [0.136, 4.135, -7.093], [-0.001, 8.513, -7.408], [-4.204, 8.336, -7.776], [-0.004, 1.968, -5.852], [0.015, 6.355, -5.891], [-4.191, 6.398, -5.95], [-4.186, 10.261, -5.935], [-2.087, 10.436, -4.428], [-6.262, 10.436, -4.428], [2.087, 6.262, -4.428], [-2.087, 6.262, -4.428], [-6.262, 8.349, -2.952], [2.087, 4.174, -2.952], [-2.087, 4.174, -2.952], [-2.087, 8.349, -2.952], [0.0, 8.349, -1.476], [-4.174, 8.349, -1.476], [4.174, 4.174, -1.476], [0.0, 4.174, -1.476], [-4.174, 6.262, 0.0], [-4.174, 10.436, 0.0], [0.0, 2.087, 0.0], [0.0, 6.262, 0.0], [2.087, 6.262, 1.476], [-2.087, 6.262, 1.476], [-2.087, 10.436, 1.476], [2.087, 2.087, 1.476], [-2.087, 4.174, 2.952], [-2.087, 8.349, 2.952], [-6.262, 8.349, 2.952], [2.087, 4.174, 2.952], [4.174, 4.174, 4.428], [0.0, 4.174, 4.428], [0.0, 8.349, 4.428], [-4.174, 8.349, 4.428], [-0.181, 2.078, 5.841], [-0.042, 6.265, 5.878], [-4.016, 6.272, 5.845], [-4.203, 10.458, 6.004], [-1.84, 10.516, 7.276], [1.79, 2.009, 7.32], [1.959, 6.152, 7.422], [-2.027, 6.341, 7.477], [-2.046, 4.128, 8.754], [2.018, 4.068, 8.942], [-6.218, 8.391, 8.967], [-2.241, 8.485, 8.912], [-4.137, 10.564, 9.294], [0.006, 8.514, 10.114], [-0.158, 3.455, 10.43], [-3.561, 7.035, 11.538], [-6.4, 8.806, 11.751], [-0.506, 6.216, 11.899], [-4.406, 10.877, 11.961], [2.508, 4.94, 11.609], [-1.737, 9.558, 12.578], [-2.511, 4.089, 12.736], [-6.243, 7.678, 14.323], [2.156, 3.2, 16.163], [-4.325, 4.251, 14.949], [-1.045, 2.271, 14.063], [-2.697, 6.886, 14.598], [-4.512, 9.985, 14.683], [0.691, 5.212, 14.783], [0.315, 0.878, 15.923], [-1.888, 3.781, 16.312], [-5.61, 6.257, 16.581], [-3.488, 8.402, 16.843], [1.472, 4.91, 18.408], [-0.884, 7.103, 17.446], [-4.706, 10.535, 18.269], [-1.894, 4.199, 19.711], [-3.575, 7.399, 19.492], [-7.898, 9.598, 19.601]]}}], "notes_on_the_results": {"notes": ["in cell 1 the two interfaces together are rich in the semiconductor's anions, as the search could choose among a face's endings and add atoms; a real contact with fewer to draw on could have another barrier", "in cell 1 none of the contact's atoms is clear of the semiconductor's, so the Fermi level is the reacted layer's, which needn't be a metal", "at electron barriers under 0.09 eV the Fermi level is inside r²SCAN's own conduction band, whose electrons may hold the barrier up", "in its cell the two crystals have mixed, so the interface isn't abrupt: the barrier there is that of the mixed layer found, and not of the contact's own crystal and face, and the interface energy includes the heat of that reaction, as far as this thin cell and short search let it go", "the search could add or remove atoms at the chemical potentials given, as if from a reservoir, and the interface energy includes what that gained; had the two crystals been their only source, with pure elements left over, the same cells would give −3.74 J/m², or less if those elements reacted in turn", "in cell 1 the thin contact has sheared, changed its structure or lost its order, as most atoms in its middle have left its crystal's sites, and the interface energy includes what that gained"]}, "run_times": ["structure search with the learned potential PET-MAD, 3 runs (97 to 152 atoms): 613 to 924 s each on 16 vCPUs (AMD EPYC).", "r²SCAN relaxation in our DFT code (97 atoms): 153 s on 16 vCPUs (AMD EPYC).", "r²SCAN single point in our DFT code (97 atoms): 172 s on 16 vCPUs (AMD EPYC)."]}